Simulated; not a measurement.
{"formula": "NdPS4", "space_group": "I4_1/acd", "property": "elastic stiffness", "method": {"name": "r²SCAN, from the stresses under strains of about 1% with the atoms relaxed, at 0 K", "program": "our DFT code", "known_error": "In our tests of r²SCAN on semiconductors and insulators without moments, the bulk modulus was typically 6% from the measured one (167 crystals), and the shear modulus 4%, mostly too high (57)."}, "notes": ["The constants are the independent ones, in Voigt's notation, with x along a and y in the plane of a and b.", "The first three moduli are a polycrystal's, as Hill's means of Reuss's and Voigt's bounds, and they give the sound speeds and the Debye temperature. The hydrostatic bulk modulus is a single crystal's, in the limit of zero pressure. The minimum conductivity is Cahill's estimate of what vibrations alone would carry in the same solid fully disordered, at high temperature, and isn't the crystal's.", "An elastically stable crystal can still have unstable vibrations.", "With 4f held in the core, any softening from those electrons' order or their response to a strain is left out. In our tests on 19 such crystals of trivalent lanthanides, eight of them elements, the bulk modulus was typically 4% from the measured one.", "The remaining notes are on the crystal's structure and ground state.", "Nd is calculated as trivalent, with its 4f electrons held in the core, so their moment and levels are left out. Its PAW file is pslibrary's, regenerated with an added f projector that was set by agreement with VASP.", "The gap in r²SCAN is usually too narrow, but the 4f levels that are left out, above all Pr's and Tb's, can really lie inside a wide gap, and make the real one narrower still."], "caution": "The crystal's structure or ground state is in some doubt; see the notes after the results.", "values": {"bulk_modulus_GPa": 40.3, "shear_modulus_GPa": 21.2, "young_modulus_GPa": 54.0, "poisson_ratio": 0.28, "elastically_stable": true, "elastic_constants_GPa": {"C11": 60.8, "C12": 25.8, "C13": 26.6, "C33": 87.9, "C44": 22.7, "C66": 18.4}, "density_g_per_cm3": 3.45, "hydrostatic_bulk_modulus_GPa": 39.8, "bulk_modulus_bounds_GPa": [39.8, 40.8], "shear_modulus_bounds_GPa": [20.9, 21.5], "universal_anisotropy_index": 0.17, "bulk_over_shear_modulus": 1.9, "young_moduli_along_x_y_z_GPa": [46.8, 46.8, 71.6], "linear_compressibilities_along_x_y_z_per_TPa": [9.89, 9.89, 5.39], "longitudinal_sound_speed_km_per_s": 4.45, "transverse_sound_speed_km_per_s": 2.48, "mean_sound_speed_km_per_s": 2.76, "debye_temperature_K": 283, "minimum_lattice_thermal_conductivity_W_per_m_K": 0.62}, "structure": {"origin_choice": 2, "cell": {"a": 10.957, "c": 19.442}, "sites": [["Nd", "8a", 0, 0.25, 0.375], ["Nd", "8b", 0, 0.25, 0.125], ["P", "16e", 0.0375, 0, 0.25], ["S", "32g", 0.0669, 0.002, 0.8368], ["S", "32g", 0.0925, 0.1131, 0.0019]], "relaxed_in": "r²SCAN", "starting_structure": "a measured one from the Crystallography Open Database"}, "ground_state": {"method": "r²SCAN", "program": "our DFT code", "energy_above_hull_meV_per_atom": 0, "magnetic_order_without_4f_moments": "none"}, "notes_on_the_results": {"notes": ["The remaining notes are on the crystal's structure and ground state.", "Learned potentials relaxed some other structures of this formula and put them higher, and DFT didn't calculate them, so one may still be lower."]}, "run_times": {"this_property": ["Our DFT code, r²SCAN relaxation in a fixed cell for the elastic constants, 5 runs (48 atoms, 16 k-points): from 17 s (3 steps) to 51 s (6 steps) on 16 vCPUs (AMD EPYC), summing to 3.3 min."]}}